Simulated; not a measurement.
{"material": "amorphous Al₃O₃N", "defect": "O vacancy", "method": "These results are calculated by density functional theory, in the hybrid HSE06 unless a key names another functional. The film is modelled by 6 periodic cells, with no surface, which were chosen from 12 for a low energy and a wide gap. First the learned potential PET-MAD-S 1.6 quenched them from the melt at about 60 K/ps, with springs to keep hot anions from pairing. r²SCAN then aged each by keeping whichever of over 100 local disturbances lowered it, and r²SCAN+rVV10 relaxed it to zero stress. Plain r²SCAN then relaxed its atoms once more. Each site is a random O atom of a cell. The film only relaxes about the defect, and isn't melted or annealed with it. The search can move the defect by a bond or more, and to another place at each charge. Our plane-wave PAW DFT code relaxed each charge at fixed volume and spin, first in r²SCAN (500 eV) from distorted starts and from the neighbouring charges' structures, and then in HSE06 (450 eV) from the best of those, at the k-point (¼, ¼, ¼), with Γ too for the band edges. Spin–orbit coupling and zero-point motion are left out. Charged cells have Kumagai and Oba's correction, and vertical levels that of Gake et al., both in our own code, with the film's dielectric constants from perturbation theory in r²SCAN, at Γ in one to three of its cells.", "known_error": "In our tests, mostly on vacancies, H and main-group guests in oxides and nitrides, a site's thermodynamic level in HSE06 moved by 0.05 eV in VASP at the same structures (root mean square), by 0.2 in a cell four times as large, and by 0.2 with 60% more starts, which moved a mean of six sites by 0.1. Most hardly moved, and a few by 1 eV or more. Those starts moved HSE06's vertical levels by 0.4 eV, and formation energies in both HSE06 and r²SCAN by 0.2, apart from two sites in Si₃N₄. Where we compared them, HSE06's gaps of such cells lay from about 1.5 eV under measured ones (SiO₂ and AlN) to about 1 over (Nb₂O₅), so whether a level near an edge is in a real film's gap isn't settled.", "check_against_measurements": "We found no measured level of an identified defect in an amorphous nitride. In HSE06, eleven vertical levels in amorphous oxides were 0.9 eV from measured absorption, photoemission and detrapping energies (root mean square), which misses our bar of 0.6, though an absorption also has the attraction that these leave out. The error in a change was 1.2 eV, against 2.1 for predicting none. HSE06's thermodynamic levels in two silicate glasses failed against redox potentials in melts: under 80% of pairs were in order, and changes were worse than predicting none. A melt compensates each charge and these cells don't, and the errors follow the defect's charge, by about 1 eV for each unit.", "definitions": "A level is the Fermi level at which two relaxed charges are equal in energy, whatever barrier lies between them. A vertical level keeps the atoms of its first charge, and has no attraction between electron and hole. Each method's edges are its own highest filled and lowest empty levels of the same cell with nothing added. They can be tail states, and they and the film's own traps can lie on the miscoordinated atoms that a fast quench leaves. U is the level at which a charge gains an electron less that at which it loses one. It is given only at sites where every carrier is on or beside the defect, so its mean needn't be the difference of the mean levels. A carrier counts as spread if under about half of it lies in a sphere of 15 atoms' volume. So small a cell can't hold a shallow, hydrogen-like state. A state with no unpaired electron is spin-restricted. Each method has its own state of each charge, which is the lowest that it found, except that one with a spread carrier has to be 0.7 eV lower to count, and one with a carrier trapped elsewhere 0.5 eV. Charges that weren't tried can be lower, as the film itself can trap further carriers. A bond is any contact within 0.45 Å of the covalent radii's sum that no third atom bridges at over 80°. Formation energies have the Fermi level at the method's own valence edge, and exchange atoms with O₂ molecules. They leave out what the glass itself gained, where undoing the defect shows a gain. That as first relaxed is of the vacancy where it was made, with no search.", "charges_tried": ["+2", "+1", "0", "−1", "−2"], "sites": 6, "levels": [{"charges": "+2/+1", "above_valence_edge_in_hse06_ev": {"mean": 3.43, "standard_deviation": 0.62, "sites": 6}, "below_conduction_edge_in_hse06_ev": {"mean": 1.14, "standard_deviation": 0.59, "sites": 6}, "above_valence_edge_by_site_in_hse06_ev": [2.64, 4.03, 3.84, 2.92, 4.05, 3.08], "above_valence_edge_in_r2scan_ev": {"mean": 2.66, "standard_deviation": 0.67, "sites": 6}}, {"charges": "+1/0", "above_valence_edge_in_hse06_ev": {"mean": 2.53, "standard_deviation": 0.61, "sites": 6}, "below_conduction_edge_in_hse06_ev": {"mean": 2.04, "standard_deviation": 0.47, "sites": 6}, "above_valence_edge_by_site_in_hse06_ev": [2.52, 3.31, 3.09, 1.72, 2.58, 1.98], "above_valence_edge_in_r2scan_ev": {"mean": 1.93, "standard_deviation": 0.6, "sites": 6}}, {"charges": "0/−1", "above_valence_edge_in_hse06_ev": {"mean": 4.72, "standard_deviation": 0.44, "sites": 6}, "below_conduction_edge_in_hse06_ev": {"mean": -0.15, "standard_deviation": 0.4, "sites": 6}, "above_valence_edge_by_site_in_hse06_ev": [4.69, 5.54, 4.49, 4.52, 4.8, 4.26], "above_valence_edge_where_all_carriers_are_on_or_beside_the_defect_in_hse06_ev": {"mean": 4.7, "standard_deviation": 0.49, "sites": 5}, "above_valence_edge_in_r2scan_ev": {"mean": 3.98, "standard_deviation": 0.43, "sites": 6}, "notes_on_hse06": ["At 4 of the 6 sites it lies above the conduction edge, so charge −1 is at best metastable.", "At 1 of the 6 sites a carrier lies mainly on the film's atoms beyond the defect's first neighbours at charge −1, in a trap that the film has anyway or that the defect made, or the defect has moved."]}, {"charges": "−1/−2", "above_valence_edge_in_hse06_ev": {"mean": 4.6, "standard_deviation": 0.3, "sites": 6}, "below_conduction_edge_in_hse06_ev": {"mean": -0.03, "standard_deviation": 0.33, "sites": 6}, "above_valence_edge_by_site_in_hse06_ev": [4.56, 4.68, 4.39, 5.0, 4.8, 4.16], "above_valence_edge_where_all_carriers_are_on_or_beside_the_defect_in_hse06_ev": {"mean": 4.56, "standard_deviation": 0.31, "sites": 5}, "above_valence_edge_in_r2scan_ev": {"mean": 3.99, "standard_deviation": 0.3, "sites": 6}, "notes_on_hse06": ["At 3 of the 6 sites it lies above the conduction edge, so charge −2 is at best metastable.", "At 1 of the 6 sites neither charge is the lowest anywhere in the gap.", "At 1 of the 6 sites a carrier lies mainly on the film's atoms beyond the defect's first neighbours at charge −1 and −2, in a trap that the film has anyway or that the defect made, or the defect has moved."]}, {"charges": "+2/0", "above_valence_edge_in_hse06_ev": {"mean": 2.98, "standard_deviation": 0.57, "sites": 6}, "below_conduction_edge_in_hse06_ev": {"mean": 1.59, "standard_deviation": 0.48, "sites": 6}, "above_valence_edge_by_site_in_hse06_ev": [2.58, 3.67, 3.46, 2.32, 3.32, 2.53], "above_valence_edge_in_r2scan_ev": {"mean": 2.29, "standard_deviation": 0.6, "sites": 6}}, {"charges": "0/−2", "above_valence_edge_in_hse06_ev": {"mean": 4.66, "standard_deviation": 0.31, "sites": 6}, "below_conduction_edge_in_hse06_ev": {"mean": -0.09, "standard_deviation": 0.3, "sites": 6}, "above_valence_edge_by_site_in_hse06_ev": [4.62, 5.11, 4.44, 4.76, 4.8, 4.21], "above_valence_edge_where_all_carriers_are_on_or_beside_the_defect_in_hse06_ev": {"mean": 4.63, "standard_deviation": 0.34, "sites": 5}, "above_valence_edge_in_r2scan_ev": {"mean": 3.98, "standard_deviation": 0.31, "sites": 6}, "notes_on_hse06": ["At 4 of the 6 sites it lies above the conduction edge, so charge −2 is at best metastable.", "At 1 of the 6 sites a carrier lies mainly on the film's atoms beyond the defect's first neighbours at charge −2, in a trap that the film has anyway or that the defect made, or the defect has moved."]}], "vertical_levels": [{"from_charge": "+2", "to_charge": "+1", "above_valence_edge_in_hse06_ev": {"mean": 4.66, "sites": 1}, "below_conduction_edge_in_hse06_ev": {"mean": 0.01, "sites": 1}, "above_valence_edge_by_site_in_hse06_ev": [4.66, null, null, null, null, null], "notes_on_hse06": ["At 5 of the 6 sites there is no value, as a carrier lay away from the defect, the orbital nearest the gap wasn't the defect's, the changed state wasn't found on it, or a calculation failed. The mean leaves such sites out."]}, {"from_charge": "+1", "to_charge": "+2", "above_valence_edge_in_hse06_ev": {"mean": 0.47, "standard_deviation": 0.62, "sites": 6}, "below_conduction_edge_in_hse06_ev": {"mean": 4.1, "standard_deviation": 0.52, "sites": 6}, "above_valence_edge_by_site_in_hse06_ev": [0.19, 1.11, 0.98, -0.34, 0.93, -0.05], "notes_on_hse06": ["At 2 of the 6 sites it lies within the valence band."]}, {"from_charge": "+1", "to_charge": "0", "above_valence_edge_in_hse06_ev": {"mean": 4.07, "standard_deviation": 0.57, "sites": 6}, "below_conduction_edge_in_hse06_ev": {"mean": 0.5, "standard_deviation": 0.47, "sites": 6}, "above_valence_edge_by_site_in_hse06_ev": [3.94, 4.67, 4.48, 3.31, 4.49, 3.5]}, {"from_charge": "0", "to_charge": "+1", "above_valence_edge_in_hse06_ev": {"mean": 0.74, "standard_deviation": 0.81, "sites": 6}, "below_conduction_edge_in_hse06_ev": {"mean": 3.83, "standard_deviation": 0.66, "sites": 6}, "above_valence_edge_by_site_in_hse06_ev": [0.35, 1.73, 1.57, -0.21, 0.97, 0.03], "notes_on_hse06": ["At 1 of the 6 sites it lies within the valence band."]}, {"from_charge": "−1", "to_charge": "0", "above_valence_edge_in_hse06_ev": {"mean": 3.12, "standard_deviation": 0.27, "sites": 5}, "below_conduction_edge_in_hse06_ev": {"mean": 1.46, "standard_deviation": 0.5, "sites": 5}, "above_valence_edge_by_site_in_hse06_ev": [3.44, 2.75, 2.98, 3.27, null, 3.14], "notes_on_hse06": ["At 1 of the 6 sites there is no value, as a carrier lay away from the defect, the orbital nearest the gap wasn't the defect's, the changed state wasn't found on it, or a calculation failed. The mean leaves such sites out."]}, {"from_charge": "−1", "to_charge": "−2", "above_valence_edge_in_hse06_ev": {"mean": 5.75, "standard_deviation": 0.0, "sites": 2}, "below_conduction_edge_in_hse06_ev": {"mean": -0.92, "standard_deviation": 0.09, "sites": 2}, "above_valence_edge_by_site_in_hse06_ev": [null, 5.75, 5.75, null, null, null], "notes_on_hse06": ["At 4 of the 6 sites there is no value, as a carrier lay away from the defect, the orbital nearest the gap wasn't the defect's, the changed state wasn't found on it, or a calculation failed. The mean leaves such sites out.", "At 2 of the 6 sites it lies within the conduction band."]}, {"from_charge": "−2", "to_charge": "−1", "above_valence_edge_in_hse06_ev": {"mean": 3.31, "standard_deviation": 0.43, "sites": 5}, "below_conduction_edge_in_hse06_ev": {"mean": 1.27, "standard_deviation": 0.35, "sites": 5}, "above_valence_edge_by_site_in_hse06_ev": [3.13, 3.58, 3.24, 3.85, null, 2.74], "notes_on_hse06": ["At 1 of the 6 sites there is no value, as a carrier lay away from the defect, the orbital nearest the gap wasn't the defect's, the changed state wasn't found on it, or a calculation failed. The mean leaves such sites out."]}], "u_by_charge_in_hse06_ev": {"+1": {"mean": -0.89, "standard_deviation": 0.47, "sites": 6}, "0": {"mean": 2.18, "standard_deviation": 0.5, "sites": 5}, "−1": {"mean": -0.14, "standard_deviation": 0.48, "sites": 5}}, "neutral_formation_energy_as_first_relaxed_in_hse06_ev": {"mean": 6.13, "standard_deviation": 0.28, "sites": 6}, "neutral_formation_energy_as_first_relaxed_in_r2scan_ev": {"mean": 6.43, "standard_deviation": 0.27, "sites": 6}, "states_in_hse06": [{"charge": "+2", "sites_where_it_is_the_lowest_of_the_charges_tried_somewhere_in_the_gap": 6, "sites_by_unpaired_electrons": {"0": 6}, "formation_energy_in_hse06_ev": {"mean": 0.03, "standard_deviation": 1.38, "sites": 6}, "formation_energy_in_r2scan_ev": {"mean": 1.69, "standard_deviation": 1.41, "sites": 6}}, {"charge": "+1", "sites_by_where_its_carriers_lie": {"on or beside the defect": 6}, "sites_where_it_is_the_lowest_of_the_charges_tried_somewhere_in_the_gap": 0, "sites_by_unpaired_electrons": {"1": 6}, "sites_by_element_with_most_spin": {"Al": 6}, "formation_energy_in_hse06_ev": {"mean": 3.45, "standard_deviation": 0.84, "sites": 6}, "formation_energy_in_r2scan_ev": {"mean": 4.35, "standard_deviation": 0.81, "sites": 6}}, {"charge": "0", "sites_by_where_its_carriers_lie": {"on or beside the defect": 6}, "sites_where_it_is_the_lowest_of_the_charges_tried_somewhere_in_the_gap": 6, "sites_by_unpaired_electrons": {"0": 6}, "formation_energy_in_hse06_ev": {"mean": 5.99, "standard_deviation": 0.28, "sites": 6}, "formation_energy_in_r2scan_ev": {"mean": 6.28, "standard_deviation": 0.26, "sites": 6}}, {"charge": "−1", "sites_by_where_its_carriers_lie": {"on or beside the defect": 5, "some trapped elsewhere in the film": 1}, "sites_where_it_is_the_lowest_of_the_charges_tried_somewhere_in_the_gap": 1, "sites_by_unpaired_electrons": {"1": 6}, "sites_by_element_with_most_spin": {"Al": 6}, "formation_energy_in_hse06_ev": {"mean": 10.71, "standard_deviation": 0.46, "sites": 6}, "formation_energy_in_r2scan_ev": {"mean": 10.26, "standard_deviation": 0.47, "sites": 6}}, {"charge": "−2", "sites_by_where_its_carriers_lie": {"on or beside the defect": 5, "some trapped elsewhere in the film": 1}, "sites_where_it_is_the_lowest_of_the_charges_tried_somewhere_in_the_gap": 2, "sites_by_unpaired_electrons": {"0": 6}, "formation_energy_in_hse06_ev": {"mean": 15.31, "standard_deviation": 0.69, "sites": 6}, "formation_energy_in_r2scan_ev": {"mean": 14.25, "standard_deviation": 0.7, "sites": 6}}], "film": {"cells": 6, "atoms_in_a_cell": {"Al": 48, "N": 16, "O": 48}, "atoms_of_all_its_cells_by_number_of_bonds_in_r2scan": {"Al": {"4": 186, "5": 93, "6": 9}, "N": {"3": 4, "4": 92}, "O": {"2": 8, "3": 255, "4": 25}}, "density_in_r2scan_rvv10_g_per_cm3": 3.16, "static_dielectric_constant_in_r2scan": 9.03, "electronic_dielectric_constant_in_r2scan": 3.19, "gap_in_hse06_ev": 4.57, "gap_in_r2scan_ev": 3.68, "cells_found_to_trap_one_hole_stably_with_nothing_added_in_hse06": "6 of 6", "level_of_that_hole_above_valence_edge_in_hse06_ev": {"mean": 0.97, "standard_deviation": 0.38, "sites": 6}, "cells_found_to_trap_one_electron_stably_with_nothing_added_in_hse06": "0 of 6"}, "run_times": ["a batch of r²SCAN relaxations in our DFT code, 169 runs (111 to 112 atoms): 11 to 845 s each on 16 vCPUs (AMD EPYC).", "a batch of r²SCAN single points in our DFT code, 6 runs (112 atoms): 9 to 14 s each on 16 vCPUs (AMD EPYC).", "a batch of HSE06 relaxations in our DFT code, 43 runs (2 to 112 atoms): 22 to 909 s each on 16 vCPUs (AMD EPYC).", "a batch of HSE06 single points in our DFT code, 12 runs (111 to 112 atoms): 21 to 608 s each on 16 vCPUs (AMD EPYC)."]}